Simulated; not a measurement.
{"formula": "K2B12F12·4H2O", "space_group": "P-1", "property": "Bader charges", "method": {"name": "r²SCAN, with Bader's analysis of the density", "program": "our DFT code", "known_error": "In our tests on over 100 crystals, our DFT code's and VASP's mean charges of an element differed by 0.01 e in the median, and by about 0.3 e at most, in perchlorates, where our DFT code's match a calculation with all the electrons."}, "notes": ["Sites are numbered by element in the order of the structure's list, and are given only where an element's atoms differ by 0.05 e or more.", "A Bader charge is not an oxidation state: in a salt it's usually smaller, and in an alloy it also counts how the atoms share the space.", "Our own script averages the atoms' charges, and gives any maximum of the density on a bond between two like atoms of a non-metal or metalloid to those atoms.", "The remaining notes are on the crystal's structure and ground state.", "The gap in r²SCAN is typically 20 to 30% too narrow, by our tests."], "caution": "The crystal's structure or ground state is in some doubt; see the notes after the results.", "values": {"mean_charges_e": {"K": 0.92, "H": 0.61, "B": 0.69, "O": -1.21, "F": -0.85}, "charges_of_unlike_sites_e": {"B1": 0.75, "B2": 0.64, "B3": 0.68, "B4": 0.68, "B5": 0.71, "B6": 0.69, "B7": 0.68, "B8": 0.71, "B9": 0.71, "B10": 0.67, "B11": 0.64, "B12": 0.74}, "mean_basin_volumes_Å3": {"K": 20.4, "H": 2.3, "B": 5.7, "O": 19.7, "F": 16.6}}, "structure": {"cell": {"a": 8.258, "b": 8.464, "c": 13.037, "alpha": 99.85, "beta": 103.02, "gamma": 103.89}, "sites": [["K", "2i", 0.0352, 0.3482, 0.3663], ["K", "2i", 0.4155, 0.1582, 0.1121], ["H", "2i", 0.0231, 0.0015, 0.1843], ["H", "2i", 0.0324, 0.0579, 0.7216], ["H", "2i", 0.0826, 0.3122, 0.6087], ["H", "2i", 0.2476, 0.4587, 0.6314], ["H", "2i", 0.2714, 0.0261, 0.8442], ["H", "2i", 0.4494, 0.1525, 0.8666], ["H", "2i", 0.4614, 0.4248, 0.3358], ["H", "2i", 0.5104, 0.4581, 0.7399], ["B", "2i", 0.0128, 0.5976, 0.1295], ["B", "2i", 0.0707, 0.4075, 0.0991], ["B", "2i", 0.0629, 0.714, 0.0324], ["B", "2i", 0.1556, 0.4079, 0.9851], ["B", "2i", 0.1511, 0.5966, 0.9433], ["B", "2i", 0.2036, 0.5983, 0.085], ["B", "2i", 0.2795, 0.9552, 0.4595], ["B", "2i", 0.3867, 0.7991, 0.4278], ["B", "2i", 0.406, 0.9732, 0.365], ["B", "2i", 0.3875, 0.8773, 0.565], ["B", "2i", 0.4196, 0.1547, 0.4637], ["B", "2i", 0.4071, 0.0961, 0.5879], ["O", "2i", 0.0437, 0.978, 0.7656], ["O", "2i", 0.127, 0.4136, 0.5869], ["O", "2i", 0.3923, 0.0535, 0.8865], ["O", "2i", 0.4742, 0.5491, 0.7156], ["F", "2i", 0.0155, 0.6747, 0.2319], ["F", "2i", 0.1316, 0.3274, 0.1775], ["F", "2i", 0.1003, 0.9208, 0.4293], ["F", "2i", 0.1054, 0.8877, 0.0542], ["F", "2i", 0.2841, 0.3326, 0.9762], ["F", "2i", 0.2713, 0.673, 0.8953], ["F", "2i", 0.2991, 0.6338, 0.375], ["F", "2i", 0.3324, 0.9647, 0.2573], ["F", "2i", 0.2963, 0.7776, 0.6191], ["F", "2i", 0.3283, 0.1687, 0.6578], ["F", "2i", 0.3561, 0.2814, 0.4307], ["F", "2i", 0.3715, 0.6663, 0.1524]], "relaxed_in": "r²SCAN", "starting_structure": "a measured one from the Crystallography Open Database"}, "ground_state": {"method": "r²SCAN", "program": "our DFT code", "energy_above_hull_meV_per_atom": 241, "magnetic_order": "none"}, "notes_on_the_results": {"notes": ["The basins leave out 3% of the cell, where the density is under 0.001 electrons per bohr³.", "The remaining notes are on the crystal's structure and ground state.", "The crystal's relaxation moved far from the starting structure."]}, "run_times": {"this_property": ["Our DFT code, r²SCAN single point with Bader charges (76 atoms, 60 k-points): 84 s on 16 vCPUs (Intel Xeon)."]}}